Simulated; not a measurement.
{"formula": "Tl2MnHf2S6", "space_group": "C2/m", "property": "effective masses", "method": {"name": "r²SCAN without spin–orbit coupling or phonons, as the bare bands' conductivity masses, averaged over each edge's carriers at 300 K", "program": "The DFT code and BoltzTraP2 26.3.1", "known_error": "We have no test on magnets, whose masses depend strongly on the functional."}, "notes": ["A carrier's mass is the harmonic mean over directions.", "The distance to the next band is the least at one k-point, among the states within 0.1 eV of the edge.", "The masses are averaged over magnetic domains.", "Spin–orbit coupling on its heavy atoms can change the masses markedly.", "The moments are held in their order, which a real crystal may have lost at 300 K. Another order, even of nearly the same energy, can halve or double a heavy mass.", "The remaining notes are on the crystal's structure and ground state.", "r²SCAN can choose the wrong magnetic order, or give one to a crystal that really has none."], "caution": "Some of these results are doubtful; see the notes after them.", "structure": {"cell": {"a": 6.412, "b": 11.126, "c": 7.886, "beta": 105.32}, "sites": [["Tl", "4g", 0, 0.1642, 0], ["Mn", "2c", 0, 0, 0.5], ["Hf", "4h", 0, 0.3332, 0.5], ["S", "4i", 0.2789, 0, 0.3141], ["S", "8j", 0.232, 0.1707, 0.6882]], "relaxed_in": "r²SCAN", "starting_structure": "a calculated one from the Alexandria database"}, "values": {"electron_mass_mₑ": 0.95, "electron_masses_by_direction_mₑ": {"along a": 0.46, "normal to the ab plane": 2.0, "along b": 2.1}, "electron_density_of_states_mass_mₑ": 2.4, "effective_density_of_conduction_states_at_300_K_per_cm3": 9.1e+19, "distance_to_the_next_conduction_band_of_its_spin_eV": 0.02, "hole_mass_mₑ": 2.4, "hole_masses_by_direction_mₑ": {"at 6° from [101]": 1.4, "along b": 3.6, "at 7° from [10−1]": 4.6}, "hole_density_of_states_mass_mₑ": 4.4, "effective_density_of_valence_states_at_300_K_per_cm3": 2.3e+20, "distance_to_the_next_valence_band_of_its_spin_eV": 0.0}, "ground_state": {"method": "r²SCAN", "program": "dft", "energy_above_hull_meV_per_atom": 0, "magnetic_order": "antiferromagnetic"}, "notes_on_the_results": {"notes": ["The magnetic cell is twice as large as the crystal's primitive cell. That folds the bands, so the next band can be the same one, brought from another wavevector.", "A check of the slopes at some points suggests that the interpolation makes the holes about 8% too heavy.", "The remaining notes are on the crystal's structure and ground state.", "Without a U, the gap in r²SCAN of a compound with moments on an open d shell can be several times too narrow."]}, "run_times": {"this_property": ["r²SCAN single point with band energies, 6 runs (22 atoms, 90 k-points, spin-polarised): from 25 s (bands at 2 k-points) to 2.4 min (bands at 320 k-points) on 16 vCPUs, summing to 9.5 min.", "BoltzTraP2, band interpolation and Boltzmann transport (22 atoms, 16 bands, 572 irreducible k-points): 6 s on 4 vCPUs (AMD EPYC).", "Together these used 2.5 vCPU-hours."]}}